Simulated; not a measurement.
{"film": "amorphous SiO₂ with one OH group to six Si", "gas": "Ar", "method": "Plane-wave PAW DFT in VASP 6.6.1, at Γ, in fixed periodic cells with one neutral molecule or atom of the gas. The learned potential PET-MAD-S 1.6, with D3, proposed the sites and paths, and chose the optimiser's steps. Any structure here was then relaxed on r²SCAN+rVV10's own forces, with a cutoff of 400 eV and VASP's standard PAW datasets for most non-metals. Those settings also gave the vibrations, and leave multiple bonds such as N₂'s about 1% too long. Energies are single points at those structures, with more accurate datasets and a cutoff of 600 eV, in r²SCAN+rVV10, rev-vdW-DF2, PBE0-D3(BJ) and r²SCAN. The last lacks long-range dispersion, and any of them may prefer another site or path than the first's. Spin is assumed to be absent. Energies have no zero-point or thermal term, unless they say so.", "cells": "The film is modelled by 5 periodic cells, with no surface, which were chosen from 12 for a low energy and a wide gap. Each was built from chosen groups, with no dangling bond, by Wooten, Winer and Weaire's bond switching on our own rough springs, at a chosen 2.15 g/cm³, so its chemistry is assumed, and a deposited film has more defects. The learned potential PET-MAD-S 1.6 then relaxed each, with or without a brief anneal, and kept whichever of 60 or more local disturbances lowered it, and r²SCAN+rVV10 relaxed it to zero stress. This case tried 5 of them, with their atoms relaxed again in VASP.", "check_against_measurements": "This case has no verdict of its own. r²SCAN+rVV10's medians, with zero-point energy, were compared with measurements by marks that were set beforehand. Plain, melt-quenched amorphous SiO₂ passes, against silica glass. For He, Ne, H₂, O₂, Ar and N₂ the barriers to diffusion are off by 0.11 eV (14%) on average, and the permeabilities, at 200 to 1,000 °C, by a factor of 5. With Kr too, the permeabilities' activation energies are off by 0.16 eV (19%). Ar's barriers are too high, and O₂'s and N₂'s too low. SiO₂ of ordinary density that was built by bond switching is too open: its permeabilities are about 30 times too high, and their activation energies just miss their mark of 25%. A looser set of four barriers to diffusion, whose real films may differ from these cells, is off by 44%, and misses its mark of 35%. He's in amorphous ZrSiO₄ is within 1%, and water's is too low by under 10% in SiO₂ and by about a quarter in porous SiCOH, but H₂'s in hydrogenated carbon is six times too high. Against membranes that probably have pores or defects, with no mark, the activation energies of He and H₂ in SiC:H are six to eight times too high, and in the most methylated SiCOH, He's is about 20% too high and CO₂'s a third of the measured one. So a deposited film may pass a gas far more easily than these cells do.", "known_errors": "These are of the barrier to permeation in r²SCAN+rVV10, with percentages of the values' mean size. A case's cells scatter by 0.42 eV (37%) on average, as a standard deviation, so a median of five is itself rough. In cells of 22 films, nearly all of light elements, eight k-points or single points in a second code (our DFT code) each moved it by under 0.01 eV (under 1%) on average. Relaxing at the final settings moved it by 0.02 eV (1%), mostly through one cell that fell by a fifth. In the learned potential, eight copies of the cell with one molecule lowered it by 0.04 eV (3%) on average, and by up to 0.12 eV, in the 20 that converged. A harder search from another seed gave the same value, to 0.03 eV, in 24 of 28 cells, a lower one in two, a higher one in one, and no path in one. ", "film_alone": {"atoms_in_a_cell": {"Si": 36, "O": 75, "H": 6}, "density_g_per_cm3": 2.19, "median_gap_at_Γ_eV": {"r²SCAN+rVV10": 6.13, "rev-vdW-DF2": 5.36, "PBE0-D3(BJ)": 8.2, "r²SCAN": 6.26}}, "definitions": "A cell's path is the lowest that was found on which the gas can go on without end, in any one direction, through the periodic film. A window is a narrow place between two voids, and a top is a maximum of the energy along a path. The barrier to permeation is the highest top's energy minus the free gas's, and is negative where the whole path lies below that. The barrier to diffusion is that top's energy minus the cell's lowest site's, for a gas that has come to equilibrium among the sites. The gas has to stay whole, with no new covalent bond, though it may bind to a metal's ion, and H₂O, NH₃, HF and H₂ to any cation. Nothing here includes pinholes, cracks, grain boundaries, pores wider than a cell or transport after a reaction, any of which can carry far more in a real film. The potential searched the windows, dropping any hop in which the gas reacts, and it alone shows that a path joins up. DFT converged those of its tops that could be the highest, and their rivals, and then relaxed to both sides of the highest. A ring is a loop of the film's bonds at that top. The gas is followed in straight lines from the top to the minima on both sides, and may cross the smallest ring well before or after the top, which counts only if that ring is still whole. A larger ring is also named if one was found around the gas at the top. A top's lowest vibration is taken for the one along the path, and is left out. The gas's vibrations are harmonic, with the film held. One whose force constant is negative or under 0.05 eV/Å² is listed as soft, and is raised to that wherever it's used. The film's strain energy is that of its atoms as they stand, with the gas taken away, minus the relaxed film's. Two of the film's atoms count as bonded up to 0.33 Å beyond their covalent radii's sum, but not a metal to a metal, Si or Ge, nor two cations that only share an edge. A bond is listed as broken or made only if their distance also changes by more than 0.5 Å.", "cells_with_a_value": 5, "median_barrier_to_permeation_eV": {"r²SCAN+rVV10": 0.91, "rev-vdW-DF2": 0.98, "PBE0-D3(BJ)": 1.02, "r²SCAN": 1.15}, "methods_with_dispersion_agree_on_that": {"on_the_sign": true, "spread_eV": 0.11, "as_a_percent_of_r²SCAN+rVV10's": 12}, "median_barrier_to_diffusion_eV": {"r²SCAN+rVV10": 1.15, "rev-vdW-DF2": 1.24, "PBE0-D3(BJ)": 1.27, "r²SCAN": 1.21}, "r²SCAN+rVV10's_medians_with_the_gas's_zero-point_energy_eV": {"permeation": 0.92, "diffusion": 1.17}, "rough_permeability": {"about": "By transition-state theory at each cell's highest top alone: (kT/h) × (q_top/q_gas) × exp(−E/kT) × L²/(3V) ÷ RT. E is the barrier to permeation with no zero-point energy, L the path's repeat and V the cell's volume. q_top is the partition function of the gas's vibrations there, less the lowest, and q_gas the free ideal gas's in a unit volume, both from the bottoms of their wells. Every method takes r²SCAN+rVV10's vibrations. For a dilute gas, the flux through a film is this times the difference in pressure, divided by the thickness. It leaves out other paths and tops, tunnelling, the film's own motion and any change in the film on heating. It's therefore uncertain by a power of ten at best, and by many where the barrier is high, the film is cold or the cells differ.", "median_log10_of_mol_per_m_s_Pa": {"25 °C": {"r²SCAN+rVV10": -29.5, "rev-vdW-DF2": -31.0, "PBE0-D3(BJ)": -31.5, "r²SCAN": -33.5}, "200 °C": {"r²SCAN+rVV10": -23.8, "rev-vdW-DF2": -24.8, "PBE0-D3(BJ)": -25.1, "r²SCAN": -26.3}, "400 °C": {"r²SCAN+rVV10": -20.9, "rev-vdW-DF2": -21.6, "PBE0-D3(BJ)": -21.8, "r²SCAN": -22.6}}, "r²SCAN+rVV10's_in_each_cell": {"25 °C": [-44.6, -20.8, -37.5, -29.5, -29.3], "200 °C": [-33.3, -18.3, -28.8, -23.8, -23.6], "400 °C": [-27.6, -17.0, -24.4, -20.9, -20.6]}}, "by_cell": {"cell 1": {"search": "The potential tried 74 windows and relaxed 31 hops among 24 sites, in 22,236 force calls. The path repeats after 12.0 Å. DFT was run at 1 of its 4 tops, and at 7 of rival paths.", "highest_top": {"energy_above_the_free_gas_eV": {"r²SCAN+rVV10": 1.79, "rev-vdW-DF2": 1.81, "PBE0-D3(BJ)": 1.94, "r²SCAN": 2.04}, "r²SCAN+rVV10": {"it_is": "a converged saddle", "zero-point_energy_above_the_free_gas's_eV": 0.02, "gas's_wavenumbers_per_cm": [130, 240], "nearest_contacts_Å": "Ar···H 2.32, Ar···H 2.52, Ar···O 2.67, Ar···O 2.77, Ar···O 2.88, Ar···O 2.90", "gas's_Bader_charge": 0.0, "from_its_centre_to_the_untouched_film's_nearest_atom_Å": 0.64, "film's_largest_move_Å": "H 1.86", "film's_strain_energy_eV": 1.36, "film's_bonds_changed": "none", "film's_atoms_within_4_Å_of_that_centre": "H -2.05 -0.37 -1.02; H 1.55 1.96 0.37; O -2.18 -1.31 -0.83; O 2.29 1.55 -0.09; O -2.61 1.12 0.47; O -0.57 0.24 2.83; O 2.61 -1.07 -0.71; Si 2.89 0.12 0.38; O 2.41 -0.19 1.92; O 0.75 -1.65 -2.55; O 0.02 2.59 1.80; H -2.43 2.07 0.57; O -2.31 -1.43 2.00; Si -2.92 -1.76 0.54; Si 2.34 -1.41 -2.28; Si -0.05 1.72 3.18; Si -2.01 -0.37 3.16; O -0.59 -3.54 -1.26; Si -0.39 -2.80 -2.70"}}, "barrier_to_diffusion_eV": {"r²SCAN+rVV10": 2.04, "rev-vdW-DF2": 2.05, "PBE0-D3(BJ)": 2.17, "r²SCAN": 2.11}, "the_step_across_that_top_in_r²SCAN+rVV10": {"gas's_move_Å": 6.5, "film's_largest_move_Å": 0.3, "smallest_ring_found_that_the_gas_passes_through": "Si₈O₈", "larger_ring_found_around_the_gas_at_the_top": "Si₁₀O₁₀", "top_above_the_minima_on_its_two_sides,_at_the_relaxations'_settings_eV": [1.91, 1.69]}}, "cell 2": {"search": "The potential tried 72 windows and relaxed 23 hops among 25 sites, in 10,611 force calls. The path repeats after 11.9 Å. DFT was run at 3 of its 6 tops, and at 0 of rival paths.", "highest_top": {"energy_above_the_free_gas_eV": {"r²SCAN+rVV10": 0.39, "rev-vdW-DF2": 0.49, "PBE0-D3(BJ)": 0.47, "r²SCAN": 0.6}, "r²SCAN+rVV10": {"it_is": "a converged saddle", "zero-point_energy_above_the_free_gas's_eV": 0.02, "gas's_wavenumbers_per_cm": [110, 190], "nearest_contacts_Å": "Ar···O 2.77, Ar···O 2.84, Ar···H 2.87, Ar···O 2.98, Ar···O 3.01, Ar···O 3.16", "gas's_Bader_charge": -0.01, "from_its_centre_to_the_untouched_film's_nearest_atom_Å": 2.28, "film's_largest_move_Å": "O 0.94", "film's_strain_energy_eV": 0.31, "film's_bonds_changed": "none", "film's_atoms_within_4_Å_of_that_centre": "O 1.71 -0.49 -2.13; O -2.37 0.91 1.26; H -1.59 2.37 -0.30; O -0.48 -0.03 2.94; O 2.63 -1.44 0.20; O 0.13 1.62 -2.71; O -2.93 0.18 -1.22; O 1.32 -1.81 2.45; Si -3.36 0.01 0.33; Si 1.60 0.94 -2.85; Si -1.75 0.94 2.76; Si -0.17 -1.62 3.03; Si 2.86 -1.35 -1.40; O -1.22 -2.45 2.13; O -1.59 2.93 -1.09; Si 2.17 -2.53 1.30; O -3.23 -1.55 0.71; Si -0.31 3.06 -2.08; Si -2.32 -2.85 1.04; O -1.61 -3.48 -0.30; O 2.69 1.91 -2.12; O 1.31 -3.71 0.61"}}, "barrier_to_diffusion_eV": {"r²SCAN+rVV10": 0.69, "rev-vdW-DF2": 0.77, "PBE0-D3(BJ)": 0.74, "r²SCAN": 0.71}, "the_step_across_that_top_in_r²SCAN+rVV10": {"gas's_move_Å": 3.8, "film's_largest_move_Å": 1.0, "smallest_ring_found_that_the_gas_passes_through": "Si₁₀O₁₀", "larger_ring_found_around_the_gas_at_the_top": "Si₁₂O₁₂", "top_above_the_minima_on_its_two_sides,_at_the_relaxations'_settings_eV": [0.66, 0.07]}}, "cell 3": {"search": "The potential tried 74 windows and relaxed 37 hops among 31 sites, in 18,217 force calls. The path repeats after 12.2 Å. DFT was run at 2 of its 8 tops, and at 7 of rival paths.", "highest_top": {"energy_above_the_free_gas_eV": {"r²SCAN+rVV10": 1.37, "rev-vdW-DF2": 1.43, "PBE0-D3(BJ)": 1.45, "r²SCAN": 1.6}, "r²SCAN+rVV10": {"it_is": "a converged saddle", "zero-point_energy_above_the_free_gas's_eV": 0.02, "gas's_wavenumbers_per_cm": [100, 260], "nearest_contacts_Å": "Ar···H 2.49, Ar···O 2.52, Ar···O 2.69, Ar···O 2.70, Ar···O 3.07, Ar···Si 3.14", "gas's_Bader_charge": 0.0, "from_its_centre_to_the_untouched_film's_nearest_atom_Å": 1.51, "film's_largest_move_Å": "H 2.06", "film's_strain_energy_eV": 0.88, "part_of_that_which_stays_once_the_film_is_relaxed_without_the_gas_eV": 0.03, "film's_bonds_changed": "none", "film's_atoms_within_4_Å_of_that_centre": "H 0.29 2.45 -0.38; O 2.14 1.27 -0.44; O -1.32 -2.11 1.02; O -2.64 -0.28 -0.52; O -1.13 1.79 2.22; Si -2.60 -1.76 0.10; Si 3.16 0.28 0.30; O 2.94 -1.29 -0.04; O 1.03 -3.08 0.32; H 2.57 1.76 -1.16; O 0.25 3.30 -0.84; Si -3.08 1.23 -0.92; O -2.57 2.35 0.15; Si -0.36 -3.41 1.05; H -1.94 1.18 -2.93; O 3.18 0.40 1.91; O 1.06 -0.64 -3.58; O 1.37 2.86 2.12; Si 0.17 2.31 3.05; Si 2.62 -2.83 0.30; O -2.62 1.62 -2.40; Si -2.45 2.61 1.73"}}, "barrier_to_diffusion_eV": {"r²SCAN+rVV10": 1.62, "rev-vdW-DF2": 1.62, "PBE0-D3(BJ)": 1.63, "r²SCAN": 1.64}, "the_step_across_that_top_in_r²SCAN+rVV10": {"gas's_move_Å": 3.5, "film's_largest_move_Å": 0.8, "smallest_ring_found_that_the_gas_passes_through": "Si₁₁O₁₁", "top_above_the_minima_on_its_two_sides,_at_the_relaxations'_settings_eV": [1.0, 0.53]}}, "cell 4": {"search": "The potential tried 71 windows and relaxed 10 hops among 25 sites, in 9,909 force calls. The path repeats after 11.6 Å. DFT was run at 2 of its 5 tops, and at 0 of rival paths.", "highest_top": {"energy_above_the_free_gas_eV": {"r²SCAN+rVV10": 0.89, "rev-vdW-DF2": 0.98, "PBE0-D3(BJ)": 1.01, "r²SCAN": 1.12}, "r²SCAN+rVV10": {"it_is": "a converged saddle", "zero-point_energy_above_the_free_gas's_eV": 0.02, "gas's_wavenumbers_per_cm": [130, 240], "nearest_contacts_Å": "Ar···O 2.69, Ar···O 2.71, Ar···O 2.77, Ar···O 2.86, Ar···O 2.97, Ar···Si 2.97", "gas's_Bader_charge": 0.0, "from_its_centre_to_the_untouched_film's_nearest_atom_Å": 2.17, "film's_largest_move_Å": "O 0.63", "film's_strain_energy_eV": 0.45, "film's_bonds_changed": "none", "film's_atoms_within_4_Å_of_that_centre": "O -1.35 0.88 -2.16; O 1.07 1.92 -1.59; O 0.32 -0.77 2.64; O 0.39 -2.71 0.84; O -2.21 -0.95 1.73; Si 1.26 -1.87 1.93; O 2.52 -1.19 1.22; Si -0.19 1.93 -2.58; Si -1.26 -0.57 2.95; O 3.14 0.88 -0.28; O -3.22 0.52 -0.34; Si 2.67 1.66 -1.59; Si -3.40 -0.81 0.65; Si -2.93 0.61 -1.95; H -2.72 2.32 0.42; O -1.55 0.98 3.27; Si 3.72 -0.41 0.48; O -3.32 -2.13 -0.25; O 0.10 2.98 2.64"}}, "barrier_to_diffusion_eV": {"r²SCAN+rVV10": 1.15, "rev-vdW-DF2": 1.24, "PBE0-D3(BJ)": 1.27, "r²SCAN": 1.21}, "the_step_across_that_top_in_r²SCAN+rVV10": {"gas's_move_Å": 4.4, "film's_largest_move_Å": 0.5, "smallest_ring_found_that_the_gas_passes_through": "Si₇O₇", "top_above_the_minima_on_its_two_sides,_at_the_relaxations'_settings_eV": [0.28, 1.13]}}, "cell 5": {"search": "The potential tried 71 windows and relaxed 14 hops among 16 sites, in 9,306 force calls. The path repeats after 12.0 Å. DFT was run at 1 of its 3 tops, and at 0 of rival paths.", "highest_top": {"energy_above_the_free_gas_eV": {"r²SCAN+rVV10": 0.91, "rev-vdW-DF2": 0.93, "PBE0-D3(BJ)": 1.02, "r²SCAN": 1.15}, "r²SCAN+rVV10": {"it_is": "a converged saddle", "zero-point_energy_above_the_free_gas's_eV": 0.02, "gas's_wavenumbers_per_cm": [70, 180], "nearest_contacts_Å": "Ar···H 2.52, Ar···O 2.79, Ar···O 2.92, Ar···H 3.00, Ar···O 3.00, Ar···O 3.11", "gas's_Bader_charge": 0.0, "from_its_centre_to_the_untouched_film's_nearest_atom_Å": 0.73, "film's_largest_move_Å": "H 2.49", "film's_strain_energy_eV": 0.88, "film's_bonds_changed": "none", "film's_atoms_within_4_Å_of_that_centre": "H -2.30 -0.88 -0.57; O 2.19 -0.27 1.70; O -1.56 1.24 -2.14; H -0.07 2.94 0.55; O -2.32 -1.20 -1.47; O 0.43 1.54 2.67; Si -1.70 -0.29 -2.66; O -0.21 -0.72 -3.14; O -1.85 0.33 2.64; O 3.08 -0.72 -0.76; Si 1.75 0.65 2.96; Si 3.44 -0.08 0.68; O -0.78 3.56 0.30; O 2.22 0.38 -3.00; Si -1.08 1.61 3.24; O 3.58 1.53 0.52"}}, "barrier_to_diffusion_eV": {"r²SCAN+rVV10": 1.15, "rev-vdW-DF2": 1.1, "PBE0-D3(BJ)": 1.19, "r²SCAN": 1.19}, "the_step_across_that_top_in_r²SCAN+rVV10": {"gas's_move_Å": 5.9, "film's_largest_move_Å": 1.5, "smallest_ring_found_that_the_gas_passes_through": "Si₁₀O₁₀", "top_above_the_minima_on_its_two_sides,_at_the_relaxations'_settings_eV": [1.03, 0.75]}}}, "run_times": ["r²SCAN+rVV10 relaxation and vibrations of the free gas, in VASP (1 atoms): 98 s on 16 vCPUs (Intel Xeon).", "single points in r²SCAN+rVV10, then rev-vdW-DF2, then r²SCAN, then PBE0-D3(BJ), in VASP, 16 runs (1 to 118 atoms): 177 to 1,873 s each on 16 vCPUs (AMD EPYC, Intel Xeon).", "r²SCAN+rVV10 relaxation of the film alone, in VASP, 10 runs (117 atoms): 204 to 1,232 s each on 16 vCPUs (AMD EPYC, Intel Xeon).", "the search for sites and paths with the learned potential PET-MAD-S 1.6, 5 runs (118 atoms): 2,336 to 5,780 s each on 16 vCPUs (AMD EPYC).", "r²SCAN+rVV10 relaxation of the gas at a site, in VASP, 16 runs (118 atoms): 160 to 803 s each on 16 vCPUs (AMD EPYC, Intel Xeon).", "r²SCAN+rVV10 search for the saddle at a top, in VASP, 23 runs (118 atoms): 324 to 1,334 s each on 16 vCPUs (AMD EPYC, Intel Xeon).", "r²SCAN+rVV10 relaxations from both sides of the highest top, in VASP, 5 runs (118 atoms): 1,059 to 1,950 s each on 16 vCPUs (AMD EPYC, Intel Xeon).", "single points in r²SCAN+rVV10, in VASP, 10 runs (117 atoms): 257 to 418 s each on 16 vCPUs (AMD EPYC, Intel Xeon).", "r²SCAN+rVV10 vibrations of the gas in the held film, in VASP, 10 runs (118 atoms): 351 to 664 s each on 16 vCPUs (AMD EPYC, Intel Xeon)."]}